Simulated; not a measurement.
{"material": "Pt(001) on ZnF₂(110) (rutile structure)", "family": "metal films on oxides and halides", "design": {"metal": "Pt(001)", "substrate": "ZnF2(110)"}, "interface": "Pt(001) on ZnF₂(110) (rutile structure)", "metal_structure": "fcc", "model": "A clean film on a clean face, at 0 K. It is strained to a common cell with at least six of its atoms to a layer, and never to a smaller one or a multiple of that, even where the two lattices match, so it usually meets the face at many different sites. The work of adhesion is the work to part them, or twice the metal's surface energy if that is less. The contact angle follows from it by the Young–Dupré equation.", "method": "r²SCAN+rVV10 with PAW at 450 eV, in the DFT code. The learned potential PET-MAD searched for the face's reconstruction and the film's placing, and DFT relaxed the lowest that it found, with the ceramic's lower half held and the film's outer layers rigid. There is no dipole correction. Each material's crystal and surface energy, and an insulator's band edges, were calculated once beforehand, and aren't among this design's timed runs.", "check_against_measurements": {"summary": "The work of adhesion was compared with published wetting, mostly read at second hand (Harding 1970, Ogino 1973, Li 1992, Gladkikh 2015, and others). Nearly all is of liquid drops, whose works were divided by 0.78, the median ratio of the liquids' measured tensions to the calculated surface energies. On 46 pairs, changes were 0.73 J/m² off, against 0.84 for predicting none, but changes of substrate alone were no better than predicting none, and Fe, Co and Ni on silica came out about 1 J/m² too low. So the least change is supported only for a change of metal. A single contact angle, fitted to all pairs, does better, at 0.60. Pairs that reacted in the laboratory were left out, though some are allowed here, such as Ti on MgO. The angle was not scored, and the height and the barrier are unchecked. Three pairs that were found later, on Y₂O₃ and BaTiO₃, were missed by 0.4 to 0.6 J/m², and leave those figures nearly as they are. Only 16 of the listed crystals were compared, so the rest are unchecked, as are films of Sb, Bi and compounds.", "properties": {"work of adhesion": {"bar": "missed, with an error in a change of 0.73 J/m² where at most 0.45 was allowed, and 73% of signs right where 80% were needed", "least_change_taken_as_resolved": "0.8 J/m²"}}, "failed": {"a work of adhesion's change between two substrates": "an error in a change of 0.68 J/m², against a bar of 0.45 and 0.60 for predicting no change"}}, "work_of_adhesion_J_per_m2": 0.69, "work_to_part_J_per_m2": 0.69, "work_to_part_before_sides_relax_J_per_m2": 1.14, "work_to_part_by_PET_MAD_J_per_m2": 0.28, "given_back_as_sides_relax_J_per_m2": {"film": 0.1, "ceramic": 0.35}, "contact_angle_degrees": 137, "metal_surface_energy_J_per_m2": 2.5, "ceramic_surface_energy_mean_of_both_faces_J_per_m2": 0.74, "first_layer_above_highest_ceramic_atom_angstrom": 1.95, "first_layer_to_nearest_ceramic_atom": {"Pt–F": {"least_angstrom": 2.19, "mean_angstrom": 2.76, "film_atoms": 11, "film_atoms_near_the_least": 4, "near_means_within_angstrom": 0.35}, "Pt–Zn": {"least_angstrom": 2.67, "mean_angstrom": 3.33, "film_atoms": 11, "film_atoms_near_the_least": 2, "near_means_within_angstrom": 0.35}}, "in_the_top_angstrom_of_a_cell_of_the_bare_face": "1 F", "area_angstrom2": 82.6, "film_principal_strains": [0.0163, -0.0411], "angle_as_laid_between_film_shortest_in_plane_bond_and_face_shortest_repeat_degrees": 25.3, "k_mesh": [4, 2, 1], "electron_barrier_with_HSE06_edges_eV": 2.15, "ceramic_HSE06_gap_on_its_mesh_eV": 6.19, "barrier_range_over_the_middle_atoms_eV": 1.25, "barrier_definition": "The bulk's HSE06 conduction edge, lined up on the electrostatic potential at the slab's middle atoms, less the slab's r²SCAN+rVV10 Fermi level. The range is the span of those atoms' line-ups. That span is between single sites of a thin, relaxed slab, and isn't the mean's error. In 173 test designs the innermost atoms alone moved the mean by at most about 0.25 eV.", "bulk_HSE06_and_r2SCAN_edges_seconds_on_16_CPUs": 20, "crystals": ["ZnF₂ is indexed in P42/mnm, with a = 4.683 Å, c = 3.118 Å, as DFT relaxed it. It started from the Crystallography Open Database's entry 2103615, which PET-MAD relaxed first."], "structure_relaxed_by_PET_MAD": {"cell_angstrom": [[0.0, -6.237, 0.0], [13.245, -3.118, 0.0], [0.0, 0.0, 28.26]], "elements": ["F", "F", "F", "F", "F", "F", "F", "F", "F", "F", "F", "F", "Zn", "Zn", "Zn", "Zn", "Zn", "Zn", "Zn", "Zn", "F", "F", "F", "F", "F", "F", "F", "F", "F", "F", "F", "F", "F", "F", "F", "F", "Zn", "Zn", "Zn", "Zn", "Zn", "Zn", "Zn", "Zn", "F", "F", "F", "F", "F", "F", "F", "F", "F", "F", "F", "F", "F", "F", "F", "F", "Zn", "Zn", "Zn", "Zn", "Zn", "Zn", "Zn", "Zn", "F", "F", "F", "F", "Pt", "Pt", "Pt", "Pt", "Pt", "Pt", "Pt", "Pt", "Pt", "Pt", "Pt", "Pt", "Pt", "Pt", "Pt", "Pt", "Pt", "Pt", "Pt", "Pt", "Pt", "Pt", "Pt", "Pt", "Pt", "Pt", "Pt", "Pt", "Pt", "Pt", "Pt", "Pt", "Pt", "Pt", "Pt", "Pt", "Pt", "Pt", "Pt", "Pt", "Pt", "Pt", "Pt", "Pt"], "positions_angstrom": [[3.311, -6.24, 5.5], [3.311, -3.122, 5.5], [9.934, -6.24, 5.5], [9.934, -3.122, 5.5], [1.227, -4.679, 6.632], [1.227, -1.56, 6.632], [7.85, -4.679, 6.632], [7.85, -7.797, 6.632], [5.394, -4.679, 6.632], [5.394, -1.56, 6.632], [12.017, -4.679, 6.632], [12.017, -7.797, 6.632], [6.622, -6.238, 6.827], [6.622, -3.12, 6.827], [13.245, -6.238, 6.827], [13.245, -3.12, 6.827], [3.311, -4.68, 6.641], [3.311, -1.562, 6.641], [9.934, -4.68, 6.641], [9.934, -7.799, 6.641], [3.312, -6.238, 8.071], [3.312, -3.12, 8.071], [9.934, -6.238, 8.071], [9.934, -3.12, 8.071], [6.622, -6.237, 8.789], [6.622, -3.119, 8.789], [13.245, -6.237, 8.789], [13.245, -3.119, 8.789], [4.617, -4.678, 10.085], [4.617, -1.559, 10.085], [11.24, -4.678, 10.085], [11.24, -7.796, 10.085], [2.005, -4.678, 10.085], [2.005, -1.559, 10.085], [8.628, -4.678, 10.085], [8.628, -7.796, 10.085], [3.311, -6.237, 10.085], [3.311, -3.118, 10.085], [9.934, -6.237, 10.085], [9.934, -3.118, 10.085], [6.623, -4.678, 10.085], [6.623, -1.559, 10.085], [0.0, -1.559, 10.085], [0.0, -4.678, 10.085], [6.619, -6.238, 11.439], [6.614, -3.118, 11.464], [-0.009, -3.119, 11.443], [0.002, 0.001, 11.442], [3.33, -6.228, 12.116], [3.316, -3.126, 12.116], [9.933, -6.235, 12.098], [9.942, -3.105, 12.122], [1.26, -4.662, 13.538], [1.262, -1.571, 13.522], [7.885, -4.676, 13.524], [7.884, -7.793, 13.567], [5.356, -4.696, 13.582], [5.355, -1.544, 13.56], [11.984, -4.662, 13.548], [11.99, -7.802, 13.559], [6.636, -6.238, 13.429], [6.616, -3.117, 13.481], [13.234, -6.23, 13.443], [13.263, -3.117, 13.439], [3.309, -4.67, 13.422], [3.308, -1.55, 13.39], [9.933, -4.664, 13.392], [9.939, -7.77, 13.41], [3.176, -6.232, 14.662], [3.358, -3.097, 14.658], [9.968, -6.204, 14.637], [9.911, -3.096, 14.665], [3.41, -8.632, 16.831], [2.146, -5.996, 16.742], [0.968, -9.762, 16.767], [7.022, -10.099, 16.742], [5.884, -7.62, 16.789], [4.701, -11.328, 16.887], [10.712, -11.588, 16.873], [9.362, -8.844, 16.775], [8.183, -12.557, 16.79], [13.083, -10.42, 16.75], [11.911, -14.168, 16.841], [2.87, -10.583, 18.795], [1.656, -8.039, 18.786], [0.498, -5.52, 18.756], [6.493, -12.035, 18.804], [5.286, -9.471, 18.792], [4.062, -6.944, 18.78], [10.09, -13.445, 18.798], [8.884, -10.861, 18.788], [7.702, -8.341, 18.767], [12.509, -12.318, 18.807], [11.301, -9.773, 18.774], [3.498, -8.797, 20.798], [2.294, -6.245, 20.798], [1.09, -9.931, 20.798], [7.111, -10.214, 20.798], [5.906, -7.663, 20.798], [4.702, -11.348, 20.798], [10.723, -11.632, 20.798], [9.519, -9.08, 20.798], [8.315, -12.766, 20.798], [13.131, -10.498, 20.798], [11.927, -14.183, 20.798], [2.896, -10.64, 22.76], [1.692, -8.088, 22.76], [0.488, -5.537, 22.76], [6.509, -12.057, 22.76], [5.304, -9.506, 22.76], [4.1, -6.954, 22.76], [10.121, -13.474, 22.76], [8.917, -10.923, 22.76], [7.713, -8.372, 22.76], [12.529, -12.34, 22.76], [11.325, -9.789, 22.76]]}, "structure_relaxed_by_DFT": {"cell_angstrom": [[0.0, -6.237, 0.0], [13.245, -3.118, 0.0], [0.0, 0.0, 28.26]], "elements": ["F", "F", "F", "F", "F", "F", "F", "F", "F", "F", "F", "F", "Zn", "Zn", "Zn", "Zn", "Zn", "Zn", "Zn", "Zn", "F", "F", "F", "F", "F", "F", "F", "F", "F", "F", "F", "F", "F", "F", "F", "F", "Zn", "Zn", "Zn", "Zn", "Zn", "Zn", "Zn", "Zn", "F", "F", "F", "F", "F", "F", "F", "F", "F", "F", "F", "F", "F", "F", "F", "F", "Zn", "Zn", "Zn", "Zn", "Zn", "Zn", "Zn", "Zn", "F", "F", "F", "F", "Pt", "Pt", "Pt", "Pt", "Pt", "Pt", "Pt", "Pt", "Pt", "Pt", "Pt", "Pt", "Pt", "Pt", "Pt", "Pt", "Pt", "Pt", "Pt", "Pt", "Pt", "Pt", "Pt", "Pt", "Pt", "Pt", "Pt", "Pt", "Pt", "Pt", "Pt", "Pt", "Pt", "Pt", "Pt", "Pt", "Pt", "Pt", "Pt", "Pt", "Pt", "Pt", "Pt", "Pt"], "positions_angstrom": [[3.311, -6.24, 5.5], [3.311, -3.122, 5.5], [9.934, -6.24, 5.5], [9.934, -3.122, 5.5], [1.227, -4.679, 6.632], [1.227, -1.56, 6.632], [7.85, -4.679, 6.632], [7.85, -7.797, 6.632], [5.394, -4.679, 6.632], [5.394, -1.56, 6.632], [12.017, -4.679, 6.632], [12.017, -7.797, 6.632], [6.622, -6.238, 6.827], [6.622, -3.12, 6.827], [13.245, -6.238, 6.827], [13.245, -3.12, 6.827], [3.311, -4.68, 6.641], [3.311, -1.562, 6.641], [9.934, -4.68, 6.641], [9.934, -7.799, 6.641], [3.312, -6.238, 8.071], [3.312, -3.12, 8.071], [9.934, -6.238, 8.071], [9.934, -3.12, 8.071], [6.622, -6.237, 8.789], [6.622, -3.119, 8.789], [13.245, -6.237, 8.789], [13.245, -3.119, 8.789], [4.617, -4.678, 10.085], [4.617, -1.559, 10.085], [11.24, -4.678, 10.085], [11.24, -7.796, 10.085], [2.005, -4.678, 10.085], [2.005, -1.559, 10.085], [8.628, -4.678, 10.085], [8.628, -7.796, 10.085], [3.311, -6.237, 10.085], [3.311, -3.118, 10.085], [9.934, -6.237, 10.085], [9.934, -3.118, 10.085], [6.623, -4.678, 10.085], [6.623, -1.559, 10.085], [0.0, -1.559, 10.085], [0.0, -4.678, 10.085], [6.624, -6.25, 11.392], [6.62, -3.126, 11.449], [0.014, -3.137, 11.427], [0.005, -0.008, 11.46], [3.369, -6.26, 12.054], [3.322, -3.152, 12.055], [9.969, -6.281, 12.045], [9.99, -3.106, 12.057], [1.314, -4.731, 13.454], [1.337, -1.613, 13.406], [7.949, -4.73, 13.33], [7.95, -7.812, 13.467], [5.368, -4.759, 13.457], [5.389, -1.573, 13.466], [11.994, -4.747, 13.401], [12.01, -7.824, 13.522], [6.678, -6.272, 13.396], [6.663, -3.168, 13.735], [13.309, -6.277, 13.513], [13.269, -3.188, 13.612], [3.346, -4.71, 13.312], [3.367, -1.583, 13.297], [9.962, -4.694, 13.259], [9.979, -7.798, 13.346], [3.241, -6.269, 14.564], [3.44, -3.144, 14.545], [9.973, -6.204, 14.555], [9.973, -3.16, 14.55], [3.381, -8.577, 16.607], [2.121, -5.931, 16.51], [0.919, -9.671, 16.46], [6.992, -10.012, 16.316], [5.859, -7.569, 16.54], [4.71, -11.269, 16.632], [10.724, -11.54, 16.61], [9.322, -8.788, 16.554], [8.14, -12.492, 16.53], [13.059, -10.309, 16.346], [11.888, -14.103, 16.569], [2.825, -10.496, 18.505], [1.605, -7.948, 18.497], [0.447, -5.436, 18.477], [6.464, -11.944, 18.525], [5.258, -9.394, 18.509], [4.028, -6.852, 18.51], [10.053, -13.36, 18.516], [8.847, -10.78, 18.488], [7.657, -8.271, 18.507], [12.476, -12.22, 18.519], [11.272, -9.691, 18.479], [3.451, -8.707, 20.484], [2.246, -6.156, 20.484], [1.042, -9.841, 20.484], [7.063, -10.125, 20.484], [5.859, -7.573, 20.484], [4.655, -11.259, 20.484], [10.675, -11.542, 20.484], [9.471, -8.991, 20.484], [8.267, -12.676, 20.484], [13.084, -10.408, 20.484], [11.879, -14.094, 20.484], [2.848, -10.55, 22.447], [1.644, -7.998, 22.447], [0.44, -5.447, 22.447], [6.461, -11.967, 22.447], [5.257, -9.416, 22.447], [4.053, -6.865, 22.447], [10.073, -13.385, 22.447], [8.869, -10.833, 22.447], [7.665, -8.282, 22.447], [12.482, -12.251, 22.447], [11.277, -9.7, 22.447]]}, "run_times": ["search of a film's placings with PET-MAD (116 atoms): 63 s on 16 vCPUs (AMD EPYC).", "r²SCAN+rVV10 relaxation of a slab, 5 runs (44 to 116 atoms): 36 to 430 s each on 16 vCPUs (AMD EPYC, Intel Xeon).", "r²SCAN+rVV10 levels of a slab (116 atoms): 55 s on 16 vCPUs (AMD EPYC)."]}